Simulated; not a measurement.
{"formula": "K2Mg(H2P2O7)2·2H2O", "space_group": "P-1", "property": "Seebeck coefficient against doping and temperature", "of": {"carriers": "holes"}, "method": {"name": "Boltzmann equation at a constant relaxation time, on HSE06's bands with spin–orbit coupling, as our own script fitted them to its levels and r²SCAN's", "program": "The DFT code and BoltzTraP2 26.3.1", "known_error": "In our only tests with gaps over 1 eV in r²SCAN, on three oxides and TiCoSb, whose gaps reach 2.2 eV, it fell short of all 14 measured coefficients, typically by a third."}, "notes": ["BoltzTraP2 interpolated the bands from 175 k-points that symmetry leaves distinct, and misses further points near the edges by about 1 meV.", "Each mass is that of one parabolic band with as many holes and the same conductivity or Seebeck coefficient.", "The values without an axis are for grains of all orientations side by side. In so low a symmetry the axes are the conductivity's principal ones, which are found anew at each doping and temperature.", "While one sign of carrier conducts, the coefficient depends on how the relaxation time changes with energy, and not on its length. The second set of values has scattering in proportion to the density of states, which in doped crystals missed measurements by more, nearly always falling short, and sometimes had the wrong sign.", "Doping only moves the Fermi level in the static crystal's bands, which is crude at 10²¹ per cm³. Phonon drag and polarons are left out, and whether the crystal can be so doped or so heated isn't calculated.", "The remaining notes are on the crystal's structure and ground state.", "The gap in r²SCAN is typically 20 to 30% too narrow, by our tests."], "caution": "Some of these results are doubtful; see the notes after them.", "values": {"net_doping_per_cm3": [1e+18, 1e+19, 1e+20, 1e+21], "seebeck_coefficient_microvolt_per_K": {"300 K": [774, 576, 377, 174], "600 K": [803, 604, 406, 203], "900 K": [823, 624, 426, 224]}, "seebeck_coefficient_with_scattering_by_density_of_states_microvolt_per_K": {"300 K": [779, 581, 382, 183], "600 K": [814, 615, 416, 215], "900 K": [837, 639, 440, 240]}, "seebeck_coefficient_by_axis_microvolt_per_K": {"best conducting": {"300 K": [762, 563, 364, 159], "600 K": [794, 595, 396, 194], "900 K": [820, 621, 423, 223]}, "second": {"300 K": [787, 588, 389, 185], "600 K": [808, 609, 410, 207], "900 K": [824, 625, 427, 225]}, "third": {"300 K": [790, 592, 393, 194], "600 K": [816, 617, 418, 215], "900 K": [827, 629, 430, 228]}}, "conductivity_over_relaxation_time_1e18_per_ohm_m_s": {"300 K": [0.0012, 0.012, 0.12, 1.1], "600 K": [0.00073, 0.0072, 0.072, 0.66], "900 K": [0.00052, 0.0052, 0.052, 0.48]}, "conductivity_over_relaxation_time_by_axis_1e18_per_ohm_m_s": {"best conducting": {"300 K": [0.0019, 0.019, 0.19, 1.6], "600 K": [0.001, 0.01, 0.1, 0.92], "900 K": [0.00072, 0.0072, 0.072, 0.66]}, "second": {"300 K": [0.0011, 0.011, 0.1, 0.97], "600 K": [0.00067, 0.0067, 0.066, 0.62], "900 K": [0.00049, 0.0049, 0.048, 0.45]}, "third": {"300 K": [0.0007, 0.007, 0.069, 0.64], "600 K": [0.00048, 0.0047, 0.047, 0.44], "900 K": [0.00036, 0.0036, 0.035, 0.33]}}, "fermi_level_below_the_valence_band_top_eV": {"300 K": [-0.2, -0.14, -0.08, -0.01], "600 K": [-0.43, -0.31, -0.19, -0.06], "900 K": [-0.67, -0.49, -0.31, -0.12]}, "conductivity_mass_in_electron_masses": {"300 K": [23, 23, 23, 26], "600 K": [39, 39, 39, 43], "900 K": [54, 54, 54, 58]}, "seebeck_mass_in_electron_masses": {"300 K": [8.8, 8.8, 8.7, 7.6], "600 K": [5.5, 5.5, 5.4, 4.9], "900 K": [4.3, 4.3, 4.2, 3.9]}, "highest_power_factor_over_relaxation_time_1e10_W_per_m_K2_s": {"300 K": 3.3, "600 K": 2.7, "900 K": 2.4}, "doping_at_that_power_factor_per_cm3": {"300 K": 8e+20, "600 K": 1e+21, "900 K": 1e+21}, "seebeck_coefficient_at_that_power_factor_microvolt_per_K": {"300 K": 194, "600 K": 203, "900 K": 224}, "gap_of_these_bands_eV": 7.36}, "structure": {"cell": {"a": 6.829, "b": 7.374, "c": 7.58, "alpha": 80.6, "beta": 72.13, "gamma": 82.76}, "sites": [["K", "2i", 0.3832, 0.7593, 0.2063], ["Mg", "1a", 0, 0, 0], ["H", "2i", 0.118, 0.3119, 0.782], ["H", "2i", 0.1298, 0.1748, 0.6406], ["H", "2i", 0.2552, 0.4499, 0.0288], ["H", "2i", 0.4463, 0.2259, 0.4248], ["P", "2i", 0.1772, 0.2237, 0.2532], ["P", "2i", 0.2514, 0.6845, 0.7413], ["O", "2i", 0.056, 0.2047, 0.7668], ["O", "2i", 0.0642, 0.7269, 0.6483], ["O", "2i", 0.2005, 0.1032, 0.1053], ["O", "2i", 0.2372, 0.8215, 0.8712], ["O", "2i", 0.2477, 0.4852, 0.83], ["O", "2i", 0.2644, 0.1432, 0.4108], ["O", "2i", 0.2707, 0.4125, 0.1609], ["O", "2i", 0.4365, 0.7101, 0.5601]], "relaxed_in": "r²SCAN", "starting_structure": "a measured one from the Crystallography Open Database"}, "ground_state": {"method": "r²SCAN", "program": "dft", "energy_above_hull_meV_per_atom": 0, "magnetic_order": "none"}, "notes_on_the_results": {"notes": ["The holes are so heavy that they may hop rather than move in bands, which the calculation assumes.", "The bands are r²SCAN's, corrected by a fit to HSE06's own levels at 37 k-points. Near the edges the fit misses a point that is left out of it by about 2 meV, on average.", "The bands have a gap of 7.36 eV, against a gap of 6.21 eV in r²SCAN with spin–orbit coupling.", "Within 0.3 eV of their top, the valence bands have maxima at Γ (one valley), at the zone-boundary point k = (0.5, 0, 0) (one valley, 0.05 eV lower) and at the zone-boundary point k = (0.5, 0, 0.5) (one valley, 0.22 eV lower). Here k is in the reciprocal axes of the conventional cell. Valleys with a barrier of under 15 meV between them count as one.", "The highest power factor is sought among the dopings of 10¹⁷ to 10²¹ per cm³ that give the coefficient the carriers' own sign, and leave the Fermi level within 0.5 eV of the gap. At 600 and 900 K it is still rising at one of those limits."]}, "run_times": {"this_property": ["r²SCAN+SOC single point with band energies, 6 runs (31 atoms, 36 k-points): from 20 s (bands at 4 k-points) to 55 s (bands at 53 k-points) on 16 vCPUs (AMD EPYC), summing to 3.9 min.", "Gaussian-process model of a hybrid's correction to the bands, 3 runs: 1 to 3 s each on 4 vCPUs, summing to 6 s.", "HSE06+SOC single point with band energies, 2 runs (31 atoms, 12 k-points, light settings): 72 s (bands at 12 k-points) and 95 s (bands at 18 k-points) on 32 vCPUs (AMD EPYC).", "BoltzTraP2, band interpolation and Boltzmann transport (31 atoms, 15 bands, 175 irreducible k-points): 10 s on 4 vCPUs (AMD EPYC).", "BoltzTraP2, band interpolation and search for valleys (31 atoms, 15 bands, 175 irreducible k-points): 4 s on 4 vCPUs (AMD EPYC).", "Together these used 2.6 vCPU-hours."]}}